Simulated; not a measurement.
{"formula": "Pt12Si5", "space_group": "I4/m", "property": "vacancy", "of": {"defect": "Si vacancy", "charge": 0}, "method": {"name": "r²SCAN supercell, relaxed in a fixed cell", "program": "dft", "known_error": "In 25 pure metals the vacancy's energy was 0.3 eV from the measured one on average and up to 1.1 eV off; no alloy or metallic compound was checked, and of magnetic compounds only two oxides, whose O vacancies were 0.3 and 0.9 eV too high."}, "notes": ["An element's sites are numbered in the order in which the structure lists them.", "The values leave out spin–orbit coupling.", "The remaining notes are on the crystal's structure and ground state.", "A real form can lie above another if it is made at high pressure or temperature. DFT can also misrank two forms, as r²SCAN puts rutile above anatase, and hcp Co above bcc."], "caution": "The crystal's structure or ground state is in some doubt; see the notes after the results.", "structure": {"cell": {"a": 9.53, "c": 5.527}, "sites": [["Pt", "8h", 0.0552, 0.3674, 0], ["Pt", "16i", 0.1217, 0.8255, 0.2499], ["Si", "2a", 0, 0, 0], ["Si", "8h", 0.1967, 0.5768, 0]], "relaxed_in": "r²SCAN", "starting_structure": "a calculated one from the Materials Project"}, "values": {"formation_energy_with_its_atom_put_in_its_element_eV": null, "element_as": null, "change_of_net_moment_muB": null}, "ground_state": {"method": "r²SCAN", "program": "dft", "energy_above_hull_meV_per_atom": 122, "magnetic_order": "none"}, "notes_on_the_results": {"notes": ["Its energy isn't settled. The crystal itself has a lower form, into which the defect lets it relax. With the atom put back, the supercell of 51 atoms relaxes to 14 meV per atom under the crystal, or 0.71 eV in all. There Pt has moved furthest, by 0.42 Å, and to within 0.1 Å the space group is Cm. In a supercell of 51 atoms that repeats every 9.5 Å, the calculation gave 2.21 eV for the vacancy on Si2, against Si (space group Fd-3m). The vacancy is set against the supercell relaxed without it, which lies 0.71 eV under the undistorted crystal. A lone vacancy's energy in this crystal may be very different, so nothing here counts as a value. A learned potential (PET-OMat) finds the crystal itself ready to distort, as DFT does, so DFT started from the undistorted crystal. Other minima weren't looked for, and one may be lower.", "The remaining notes are on the crystal's structure and ground state.", "Another structure of this formula, one from the Materials Project in space group P4/n, lies 30 meV per atom below the crystal."]}, "run_times": {"this_property": ["The learned potential PET-OMat, relaxations of a supercell with a vacancy (50 atoms, 2 defect positions): 37 s on 16 vCPUs (Intel Xeon).", "r²SCAN relaxation in a fixed cell, 3 runs (3×3×3 k-mesh): from 32 s (50 atoms, 8 steps) to 83 s (51 atoms, 5 steps) on 16 vCPUs (AMD EPYC), summing to 3.3 min.", "r²SCAN single point, 7 runs: from 33 s (50 atoms, 3×3×3 k-mesh, spin-polarised) to 3.1 min (50 atoms, 200 k-points) on 16 vCPUs (AMD EPYC), summing to 11 min.", "r²SCAN single point (17 atoms, 81 k-points): 10 s on 4 vCPUs (AMD EPYC).", "Together these used 4.0 vCPU-hours.", "Its runs, timed or not, include those on the perfect crystal, but not any shared ones behind its element's energy."]}}